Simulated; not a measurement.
{"formula": "SrZnSn", "space_group": "P6_3/mmc", "property": "Seebeck coefficient against doping and temperature", "of": {"carriers": "electrons"}, "method": {"name": "Boltzmann equation at a constant relaxation time, on HSE06's bands with spin–orbit coupling, as our own script fitted them to its levels and r²SCAN's", "program": "The DFT code and BoltzTraP2 26.3.1", "known_error": "In our tests on five undoped semimetals at 300 K, it had the wrong sign in two, and missed the measured coefficients by 8 to 79 μV/K, while it gave another, Fe₂VAl, a false gap of about 1 eV. In later tests with the DFT code on ScAs and WSi₂, whose bands overlap by over 1 eV, it had the right signs, and missed their small coefficients by up to 7 μV/K. Our only test on a doped crystal whose bands overlap by over 0.1 eV in r²SCAN was Cu₃SbSe₄, which is really a semiconductor, and there it missed measured coefficients by up to 370 μV/K. Our checks add no k-points between the lines that a note describes, so a value can occasionally be off by several times what they show, above all where many bands cross near an edge, as in a supercell."}, "notes": ["Each mass is that of one parabolic band with as many electrons and the same conductivity or Seebeck coefficient. Those are of the electrons alone, and count the undoped crystal's own among them.", "The values without an axis are for grains of all orientations side by side.", "While one sign of carrier conducts, the coefficient depends on how the relaxation time changes with energy, and not on its length. The second set of values has scattering in proportion to the density of states, which in doped crystals missed measurements by more, nearly always falling short, and sometimes had the wrong sign. Among undoped semimetals it had the measured sign in CoSi, NbP, NbAs, TaAs and ScAs, but on r²SCAN's bands not in Fe₂VAl.", "Doping only moves the Fermi level in the static crystal's bands, which is crude at 10²¹ per cm³. Phonon drag and polarons are left out, and whether the crystal can be so doped or so heated isn't calculated."], "caution": "Some of these results are doubtful; see the notes after them.", "structure": {"cell": {"a": 4.605, "c": 9.216}, "sites": [["Sr", "2a", 0, 0, 0], ["Zn", "2c", "1/3", "2/3", 0.25], ["Sn", "2d", "1/3", "2/3", 0.75]], "relaxed_in": "r²SCAN", "starting_structure": "a calculated one from the Materials Project"}, "values": {"net_doping_per_cm3": [1e+18, 1e+19, 1e+20, 1e+21], "seebeck_coefficient_microvolt_per_K": {"300 K": [-28, -31, -51, -64], "600 K": [-26, -30, -58, -107], "900 K": [-20, -23, -49, -125]}, "seebeck_coefficient_with_scattering_by_density_of_states_microvolt_per_K": {"300 K": [101, 104, 116, -15], "600 K": [70, 72, 88, 57], "900 K": [59, 60, 70, 84]}, "seebeck_coefficient_by_axis_microvolt_per_K": {"a": {"300 K": [-15, -17, -38, -65], "600 K": [-11, -14, -41, -105], "900 K": [-2, -5, -29, -118]}, "c": {"300 K": [-94, -95, -100, -62], "600 K": [-110, -113, -132, -114], "900 K": [-117, -120, -140, -144]}}, "conductivity_over_relaxation_time_1e18_per_ohm_m_s": {"300 K": [16, 16, 18, 49], "600 K": [21, 21, 22, 50], "900 K": [27, 27, 27, 51]}, "conductivity_over_relaxation_time_by_axis_1e18_per_ohm_m_s": {"a": {"300 K": [20, 20, 22, 53], "600 K": [26, 26, 27, 55], "900 K": [34, 34, 34, 57]}, "c": {"300 K": [8.3, 8.6, 12, 40], "600 K": [9.9, 10, 12, 39], "900 K": [12, 12, 14, 38]}}, "undoped_seebeck_coefficient_microvolt_per_K": {"300 K": -28, "600 K": -26, "900 K": -20}, "undoped_seebeck_coefficient_with_scattering_by_density_of_states_microvolt_per_K": {"300 K": 101, "600 K": 70, "900 K": 59}, "undoped_seebeck_coefficient_by_axis_microvolt_per_K": {"a": {"300 K": -14, "600 K": -10, "900 K": -2}, "c": {"300 K": -93, "600 K": -109, "900 K": -117}}, "undoped_conductivity_over_relaxation_time_1e18_per_ohm_m_s": {"300 K": 16, "600 K": 21, "900 K": 27}, "undoped_conductivity_over_relaxation_time_by_axis_1e18_per_ohm_m_s": {"a": {"300 K": 20, "600 K": 26, "900 K": 34}, "c": {"300 K": 8.3, "600 K": 9.9, "900 K": 12}}, "undoped_carriers_of_each_sign_per_cm3": {"300 K": 8.9e+19, "600 K": 1.2e+20, "900 K": 1.7e+20}, "fermi_level_above_the_conduction_band_bottom_eV": {"300 K": [0.01, 0.01, 0.04, 0.15], "600 K": [-0.03, -0.03, 0.0, 0.13], "900 K": [-0.08, -0.07, -0.05, 0.1]}, "conductivity_mass_in_electron_masses": {"300 K": [0.64, 0.64, 0.65, 0.69], "600 K": [0.67, 0.67, 0.68, 0.7], "900 K": [0.7, 0.7, 0.7, 0.72]}, "seebeck_mass_in_electron_masses": {"300 K": [2.3, 2.3, 2.3, 2.8], "600 K": [2.6, 2.6, 2.6, 2.8], "900 K": [2.7, 2.7, 2.7, 2.7]}, "highest_power_factor_over_relaxation_time_1e10_W_per_m_K2_s": {"300 K": 20, "600 K": 57, "900 K": 79}, "doping_at_that_power_factor_per_cm3": {"300 K": 1e+21, "600 K": 1e+21, "900 K": 1e+21}, "seebeck_coefficient_at_that_power_factor_microvolt_per_K": {"300 K": -64, "600 K": -107, "900 K": -125}, "overlap_of_these_bands_eV": 0.4}, "ground_state": {"method": "r²SCAN", "program": "dft", "energy_above_hull_meV_per_atom": 0, "magnetic_order": "none"}, "notes_on_the_results": {"notes": ["The bands are r²SCAN's, corrected by a fit to HSE06's own levels at 53 k-points. Near the edges the fit misses a point that is left out of it by about 6 meV, on average.", "The bands have an overlap of 0.40 eV, against an overlap of 0.52 eV in r²SCAN with spin–orbit coupling. A narrow gap or an overlap can change much with the method, and these results with it.", "Within 0.3 eV of their bottom, the conduction bands have minima at a point near k = (0.5, 0, 0.29) (6 valleys) and at M (3 valleys, 0.12 eV higher). Here k is in the reciprocal axes of the conventional cell. Valleys with a barrier of under 15 meV between them count as one. Where two bands cross, the interpolation can make the crossing look like a valley.", "The sums count the calculated bands' states within 1.2 eV of the band edges, with BoltzTraP2's limit on the Fermi function's argument (fd._FD_XMAX) set to 60. For the second set, our script finds the mean squared velocity at each energy in bins of 0.005 meV, on up to eight randomly shifted k-meshes.", "BoltzTraP2 interpolated the bands from 2,683 k-points that symmetry leaves distinct, and misses further points near the edges by about 2 meV. The crystal's lattice planes lie up to 9.2 Å apart, so each k-point near a band edge was put on a line of 16 across the zone, at right angles to those planes. As a check, the sums were repeated with lines of half as many, and with a Fourier series that is smoother from one line to the next, and on a coarser mesh of the interpolated bands, each time with other random shifts. That changes the given tables of Seebeck coefficients and conductivities by 5% or less, with a coefficient's size taken as at least 86 μV/K and at most 500.", "If the real crystal has a gap, even HSE06 may leave it too narrow or closed, since the structure was relaxed without one, which can move the bonds that set it.", "The undoped crystal's own electrons and holes change the coefficient by 10 μV/K or more up to 10²¹ per cm³ at 300 K, up to 10²¹ at 600 K and up to 10²¹ at 900 K, and the second set's often at heavier doping and lower temperature too. Those values hang on the overlap, and on giving electrons and holes the same relaxation time.", "The undoped values hang on the overlap, and the coefficient above all on the assumption that electrons and holes have the same relaxation time. At 300, 600 and 900 K the two sets disagree even in its sign, so the bands alone don't settle it.", "The highest power factor is sought among the dopings of 10¹⁷ to 10²¹ per cm³ that give the coefficient the carriers' own sign, and leave the Fermi level within 0.5 eV of the overlap. At 300, 600 and 900 K it is still rising at one of those limits. At 300 K its coefficient is under 100 μV/K in size, so the carriers' own conduction of heat would leave a poor thermoelectric.", "The remaining notes are on the crystal's structure and ground state.", "Learned potentials relaxed some other structures of this formula and put them higher, and DFT didn't calculate them, so one may still be lower."]}, "run_times": {"this_property": ["r²SCAN+SOC single point with band energies, 22 runs (6 atoms, 405 k-points): from 10 s (bands at 4 k-points) to 68 s (bands at 172 k-points) on 16 vCPUs, summing to 15 min.", "Gaussian-process model of a hybrid's correction to the bands, 3 runs: 1 to 2 s each on 4 vCPUs (Intel Xeon), summing to 5 s.", "HSE06+SOC single point with band energies, 2 runs (6 atoms, 32 k-points, light settings): 5.9 min (bands at 20 k-points) and 7.5 min (bands at 25 k-points) on 16 vCPUs (AMD EPYC).", "BoltzTraP2, band interpolation and Boltzmann transport, 4 runs (6 atoms, 9 bands): from 73 s to 2.6 min (both of those: 2,683 irreducible k-points) on 4 vCPUs (AMD EPYC), summing to 8.3 min.", "BoltzTraP2, band interpolation and search for valleys (6 atoms, 9 bands, 624 irreducible k-points): 24 s on 4 vCPUs (AMD EPYC).", "Together these used 8.2 vCPU-hours."]}}